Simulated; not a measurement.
{"formula": "Ba3(BO3)As", "space_group": "P6_3/mmc", "property": "point defect", "of": {"defect": "N on O's site"}, "method": {"name": "DD-RSH-CAM supercell at one k-point, with the atoms held where r²SCAN left them after a search in PBEsol, and corrected for its size", "program": "VASP 6.6.1, with our DFT code for the band gap and the permittivities, and pydefect 0.10.1 for the correction", "known_error": "Four deep acceptors' levels were 0.4 to 1.2 eV deeper than measured."}, "notes": ["Charges from +1 to −1 were calculated, in a supercell of 48 atoms whose images lie 9.6 Å apart. There, at one mean-value k-point, away from Γ, VASP relaxed six defect structures with PBEsol, and then, with r²SCAN, the best at each charge that the defect held. A relaxation stops, often at its first step in the second functional, once it is predicted to gain under 4 meV more in the first or 8 meV in the second, and that gain is counted. One that runs out of steps may have up to 50 meV left. The size correction (after Kumagai and Oba) uses a static permittivity of 13.6 to 15.2 by axis.", "Only the nearest neighbours are listed, so longer bonds may be left out.", "In our tests on nine oxides of Zn, Cd or main-group metals, DD-RSH-CAM's gap was always wider than the measured one, by 0.7 eV on average. So this gap may be too wide, and levels may lie nearer one edge or both than is given.", "The remaining notes are on the crystal's structure and ground state.", "The gap in r²SCAN is typically 20 to 30% too narrow, by our tests."], "caution": "Some of these results are doubtful; see the notes after them.", "values": {"host_band_gap_eV": 2.87, "stable_charges": [0, -1], "further_charges_may_be_stable": true, "transition_levels": [{"charges": "0/-1", "above_valence_band_eV": 0.85, "below_conduction_band_eV": 2.02}]}, "structure": {"cell": {"a": 5.534, "c": 13.914}, "sites": [["Ba", "2b", 0, 0, 0.25], ["Ba", "4f", "1/3", "2/3", 0.6021], ["B", "2c", "1/3", "2/3", 0.25], ["As", "2a", 0, 0, 0], ["O", "6h", 0.4782, 0.9564, 0.25]], "relaxed_in": "r²SCAN", "starting_structure": "a measured one from the Crystallography Open Database"}, "ground_state": {"method": "r²SCAN", "program": "our DFT code", "energy_above_hull_meV_per_atom": 0, "magnetic_order": "none"}, "notes_on_the_results": {"notes": ["VASP then ran DD-RSH-CAM on three of the defect's structures and on the perfect cell, with the atoms held. Those are the states that were stable in r²SCAN or might become so, and the hybrid hasn't tested any other charge. The valence-band top is the perfect cell's highest level, moved by r²SCAN's step from its k-point to the true top, and the gap of 2.9 eV is DD-RSH-CAM's by our DFT code. DD-RSH-CAM's share of exact exchange falls from 100% at short range to 21% at long range, which is the inverse of the crystal's electronic permittivity, and is half way between at 0.4 Å.", "As the Fermi level rises through the gap, the defect's charge goes from 0 to −1. (0/−1) lies 0.85 eV above the valence-band top and 2.02 eV below the conduction-band bottom. No positive state was found to be stable in the gap (but no starting structure put a second hole into the first one's distortion).", "Counting from the valence-band top, the study from r²SCAN's energies, in HSE06's gap of 2.3 eV, has (0/−1) at 0.64 eV. That puts (0/−1) 1.66 eV below HSE06's conduction-band bottom. That study's energy at a charge of 0 isn't plain r²SCAN's, whose self-interaction tends to spread a carrier. The trapped hole's energy is taken from its orbital, as calculated in the same structure without that carrier.", "At a charge of −1, it has 1 B at 1.42 Å, where O had 1 B at 1.39 Å. At a charge of 0, with one unpaired electron and 77% of the atoms' spin on one N, it has 1 B at 1.43 Å, where O had 1 B at 1.39 Å.", "At a charge of 0, DD-RSH-CAM leaves a force of 1.2 eV/Å, net of any in the perfect cell, on an atom, so that state might gain up to some tenths of an eV by relaxing. With self-interaction taken out, the study in r²SCAN traps a hole 0.64 eV from the valence-band top, at a charge of 0. Methods can differ by half an eV or more on such a carrier, even on one structure."]}, "run_times": {"this_property": ["Our DFT code, r²SCAN DFPT permittivity and Born charges with their ground state (16 atoms, 50 k-points, further k-points of its own for the field's response): 34 s on 16 vCPUs (AMD EPYC).", "Our DFT code, RPA@r²SCAN dielectric matrix at one q-point with its ground state (16 atoms, 4 k-points, 1,539 empty bands, 150 eV screening cutoff): 44 s on 16 vCPUs (AMD EPYC).", "Our DFT code, DD-RSH-CAM single point (16 atoms, 32 k-points): 46 s on 16 vCPUs (AMD EPYC).", "Our DFT code, DD-RSH-CAM's screened stand-in single point with band energies (16 atoms, 32 k-points, bands at 1 k-point): 62 s on 16 vCPUs (AMD EPYC).", "Our DFT code, r²SCAN single point (16 atoms, 32 k-points): 8 s on 4 vCPUs (AMD EPYC).", "Our DFT code, HSE06 single point with band energies (16 atoms, 32 k-points, bands at 1 k-point): 52 s on 16 vCPUs (AMD EPYC).", "Our DFT code, r²SCAN single point with band energies (16 atoms, 81 k-points, bands at 4 k-points): 14 s on 4 vCPUs (AMD EPYC).", "Our DFT code, r²SCAN DFPT Γ-point phonons, permittivity and Born charges with their ground state (16 atoms, 50 k-points, further k-points of its own for the field's response): 59 s on 16 vCPUs (AMD EPYC).", "pydefect, finite-size charge corrections, 17 runs: 2 to 4 s each on 4 vCPUs, summing to 47 s.", "Its runs, timed or not, include those on the perfect crystal, and the semilocal search for the defect's structures."]}}